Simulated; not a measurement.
{"material": "amorphous Ta₅₈Nb₂₈Hf₁₄ oxide", "family": "optical oxide films and glasses", "design": {"base": "Ta", "second": "Hf", "second_percent": 14, "third": "Nb", "third_percent": 28, "fourth": null, "fourth_percent": 0}, "nominal_atomic_percent": {"Hf": 4.08, "Nb": 8.16, "O": 70.85, "Ta": 16.91}, "method": "One cell of this glass, which learned potentials quenched from the melt and DFT then relaxed. One cell's values scatter about the glass's. Springs kept the hot anions from pairing. So fast a quench leaves more disorder than a real glass has, and the composition may really crystallise or unmix. VASP then calculated the cells in r²SCAN+rVV10 at one k-point, without spin. A learned potential proposes how the ions follow a strain or a field, and directions in which it slides are pinned. That can leave one cell's modulus a fifth too high. The moduli are Voigt's averages, an upper bound. Neighbours are counted within 1.32 times the cation's usual distance to its three nearest anions, and their means are over the cations. The mean bond length averages each kind of bond's median. The formation energy is from the elements' crystals and molecules, with no correction. The electrons' responses are plain r²SCAN's. The spectrum is of independent electrons on a finer mesh, with the empty bands raised by HSE06's shift. Tauc's line is fitted where α is 30,000 to 200,000 per cm, and no gap is given where it ends well below the cells' lowest transitions. The index is at 633 nm, from ε∞ in a finite field, with that spectrum's dispersion.", "check_against_measurements": {"summary": "Against measurements on dense films and bulk glasses of oxides and oxynitrides, this method's mean error, and its root-mean-square error in a change, were: density 1% low and 5% (45 cases); Young's modulus 18% low and 21% (29 cases); index 1% high and 3% (34 cases); dielectric constant κ 3% low and 37% (76 cases); Tauc gap 13% low and 23% (31 cases, and 1 with no value). Over amorphous materials of all sorts, they were 1% high and 2% for 50 bond lengths, and 1% high and 13% for 53 coordination numbers. No formation energy or thermal conductivity was compared.", "properties": {"density": {"bar": "met", "least_change_taken_as_resolved": "12%"}, "Young's modulus": {"bar": "missed, with an error in a change of 21% (23% among films), against a bar of 11% and 64% for predicting no change", "least_change_taken_as_resolved": "26%"}, "refractive index": {"bar": "missed, with an error in a change of 4.1% among films, against a bar of 3.5% and 19% for predicting no change", "least_change_taken_as_resolved": "7%"}, "dielectric constant κ": {"bar": "missed, with an error in a change of 37% (45% among films), against a bar of 15% and 90% for predicting no change", "least_change_taken_as_resolved": "57%"}, "Tauc gap": {"bar": "missed, with an error in a change of 23%, against a bar of 9% and 39% for predicting no change", "least_change_taken_as_resolved": "26%"}, "mean bond length": {"bar": "missed, with an error in a change of 2.7% among films, against a bar of 2% and 22% for predicting no change", "least_change_taken_as_resolved": "4%"}, "mean coordination number": {"bar": "missed, with an error in a change of 13% (15% among films), against a bar of 10% and 69% for predicting no change", "least_change_taken_as_resolved": "17%"}}}, "atoms_in_the_cell": {"Hf": 4, "Nb": 8, "O": 73, "Ta": 18}, "density_g_per_cm3": 6.79, "youngs_modulus_gpa": 94.198, "mean_coordination": 5.5, "mean_bond_length_angstrom": 1.963, "formation_energy_ev_per_atom": -3.038, "bulk_modulus_gpa": 58.529, "shear_modulus_gpa": 38.237, "failures": [], "structure_from_the_learned_potential": {"cubic_cell_side_angstrom": 11.401, "positions_angstrom": {"Hf": [[6.066, 11.047, 1.756], [5.002, 5.056, 0.78], [0.819, 6.801, 10.005], [4.15, 4.603, 4.17]], "Nb": [[3.566, 0.738, 10.842], [9.184, 6.366, 7.595], [6.484, 9.88, 5.331], [0.354, 11.055, 0.278], [10.858, 7.817, 1.784], [9.08, 4.232, 4.285], [9.926, 1.731, 6.304], [10.043, 8.675, 5.448]], "O": [[2.231, 10.067, 7.16], [9.881, 6.28, 2.0], [4.618, 9.303, 6.037], [11.257, 9.832, 6.133], [9.372, 3.574, 2.381], [3.529, 8.452, 3.761], [6.218, 10.949, 3.763], [10.856, 1.106, 1.372], [8.42, 4.533, 8.283], [10.254, 10.587, 8.365], [0.329, 3.627, 9.904], [10.501, 5.797, 8.873], [6.126, 8.274, 4.373], [0.475, 1.371, 6.092], [7.592, 6.734, 0.554], [4.397, 7.044, 0.957], [9.236, 8.937, 1.414], [3.867, 5.793, 5.682], [1.146, 1.764, 3.531], [8.986, 2.316, 10.369], [9.257, 8.341, 7.326], [8.307, 5.608, 6.009], [6.276, 2.688, 7.558], [2.372, 1.92, 9.852], [0.924, 10.58, 9.885], [0.574, 8.112, 8.495], [10.16, 2.627, 7.908], [1.774, 7.748, 5.599], [1.737, 5.288, 11.353], [5.75, 0.185, 6.347], [0.502, 3.876, 1.88], [7.536, 6.946, 8.447], [2.332, 7.944, 10.722], [10.936, 7.468, 11.314], [3.831, 3.777, 11.07], [7.013, 10.415, 0.059], [3.559, 3.759, 8.29], [10.847, 8.082, 3.838], [5.204, 6.026, 3.027], [7.953, 5.314, 3.362], [4.758, 0.908, 0.852], [3.494, 4.439, 2.097], [5.909, 4.076, 5.132], [3.264, 2.861, 4.633], [1.23, 7.01, 2.002], [1.579, 5.096, 6.576], [6.556, 8.842, 1.882], [7.046, 9.591, 7.197], [5.604, 5.346, 7.561], [5.606, 5.549, 10.294], [0.444, 9.653, 1.38], [9.823, 11.064, 11.081], [4.023, 7.109, 8.262], [3.604, 10.342, 10.388], [7.682, 0.148, 9.255], [6.72, 4.223, 1.187], [8.445, 9.491, 4.948], [4.821, 0.909, 9.294], [8.907, 0.331, 6.596], [2.647, 11.065, 4.643], [9.34, 4.685, 11.161], [2.003, 0.493, 0.605], [10.78, 4.911, 4.511], [7.532, 1.023, 1.31], [1.99, 5.369, 3.876], [5.559, 8.298, 10.25], [8.432, 3.12, 5.82], [2.057, 5.559, 8.934], [8.39, 8.91, 9.904], [10.028, 2.217, 4.301], [4.29, 9.565, 1.487], [3.234, 1.435, 6.807], [10.628, 6.81, 6.175]], "Ta": [[1.758, 5.223, 1.866], [4.965, 1.336, 7.501], [2.153, 1.412, 5.178], [7.799, 8.622, 0.341], [8.439, 10.045, 8.38], [8.408, 5.105, 1.33], [9.896, 3.799, 9.497], [11.031, 2.374, 2.65], [2.362, 3.804, 9.91], [6.922, 4.228, 6.683], [0.611, 9.886, 8.129], [5.052, 7.914, 2.822], [3.414, 5.464, 7.471], [3.942, 8.663, 11.25], [8.305, 0.682, 11.013], [2.92, 9.337, 5.446], [5.777, 6.805, 9.017], [0.863, 6.119, 5.275]]}}, "structure_relaxed_by_dft": {"cubic_cell_side_angstrom": 11.288, "positions_angstrom": {"Hf": [[6.037, 10.983, 1.846], [4.831, 4.982, 0.719], [0.89, 6.697, 9.842], [4.219, 4.43, 4.066]], "Nb": [[3.559, 1.051, 10.919], [9.077, 6.368, 7.491], [6.377, 9.763, 5.347], [0.412, 10.972, 0.293], [10.782, 7.741, 1.724], [8.895, 4.172, 4.243], [9.802, 1.65, 6.272], [9.982, 8.602, 5.352]], "O": [[2.28, 9.933, 7.104], [9.715, 6.263, 1.974], [4.536, 9.189, 5.955], [11.22, 9.741, 6.038], [9.183, 3.537, 2.338], [3.472, 8.281, 3.719], [6.174, 10.91, 3.851], [10.7, 0.93, 1.583], [8.313, 4.484, 8.21], [10.225, 10.596, 8.269], [0.377, 3.757, 9.838], [10.417, 5.752, 8.712], [6.069, 8.153, 4.369], [0.399, 1.271, 5.995], [7.435, 6.7, 0.48], [4.335, 7.023, 0.94], [9.203, 8.877, 1.309], [3.841, 5.679, 5.512], [1.134, 2.042, 3.577], [8.953, 2.334, 10.324], [9.205, 8.308, 7.258], [8.226, 5.572, 5.933], [6.193, 2.647, 7.557], [2.203, 1.858, 9.619], [0.989, 10.464, 9.829], [0.565, 8.03, 8.395], [10.09, 2.579, 7.856], [1.772, 7.545, 5.571], [2.124, 5.193, 11.218], [5.555, 0.183, 6.457], [0.376, 3.822, 1.62], [7.445, 6.88, 8.398], [2.353, 7.91, 10.522], [10.885, 7.286, 11.162], [3.845, 3.278, 10.953], [6.925, 10.386, 0.075], [3.617, 3.62, 8.11], [10.796, 8.06, 3.729], [5.165, 5.886, 2.886], [7.794, 5.289, 3.307], [4.688, 0.986, 1.121], [3.475, 4.187, 2.06], [5.959, 3.989, 5.064], [3.432, 2.678, 4.634], [1.226, 6.829, 1.959], [1.571, 4.865, 6.472], [6.562, 8.79, 1.915], [6.933, 9.453, 7.186], [5.54, 5.324, 7.463], [5.203, 5.555, 10.091], [0.59, 9.509, 1.314], [9.813, 11.014, 10.958], [3.975, 7.134, 7.982], [3.57, 10.455, 10.572], [7.607, 0.23, 9.183], [6.574, 4.19, 1.053], [8.363, 9.384, 4.909], [4.757, 0.98, 9.34], [8.702, 0.257, 6.556], [2.527, 10.904, 4.515], [9.218, 4.716, 11.019], [1.91, 0.787, 0.655], [10.629, 4.8, 4.415], [7.529, 1.041, 1.395], [1.976, 5.144, 3.8], [5.497, 8.326, 10.144], [8.368, 3.07, 5.839], [2.133, 5.479, 8.767], [8.342, 8.914, 9.774], [9.832, 2.154, 4.267], [4.3, 9.481, 1.605], [2.997, 1.35, 6.836], [10.528, 6.727, 6.05]], "Ta": [[1.738, 5.047, 1.822], [4.758, 1.394, 7.535], [2.131, 1.36, 5.118], [7.71, 8.588, 0.284], [8.383, 10.078, 8.242], [8.249, 5.103, 1.293], [9.814, 3.812, 9.399], [10.856, 2.382, 2.636], [2.397, 3.694, 9.73], [6.879, 4.148, 6.701], [0.662, 9.817, 8.057], [5.033, 7.815, 2.777], [3.45, 5.379, 7.306], [3.893, 8.701, 11.172], [8.254, 0.706, 10.961], [2.837, 9.18, 5.354], [5.638, 6.85, 8.885], [0.863, 5.928, 5.196]]}}, "run_times": ["melt and quench on the learned potential PET-MAD-S 1.6, 6 runs (96 to 103 atoms): 4,998 to 7,516 s each on 4 vCPUs (AMD EPYC).", "r²SCAN+rVV10 relaxation in VASP, 6 runs (96 to 103 atoms): 656 to 1,594 s each on 16 vCPUs (AMD EPYC, Intel Xeon).", "r²SCAN response to a field in VASP, 4 runs (96 to 103 atoms): 1,526 to 3,955 s each on 16 vCPUs (AMD EPYC, Intel Xeon).", "r²SCAN+rVV10 force constants in VASP, 4 runs (96 to 103 atoms): 418 to 1,131 s each on 16 vCPUs (AMD EPYC, Intel Xeon).", "r²SCAN+rVV10 elastic constants in VASP, 6 runs (96 to 103 atoms): 838 to 1,405 s each on 16 vCPUs (AMD EPYC, Intel Xeon).", "HSE06 levels in VASP, 4 runs (96 to 103 atoms): 174 to 309 s each on 16 vCPUs (AMD EPYC, Intel Xeon).", "r²SCAN optical spectrum in VASP, 4 runs (96 to 103 atoms): 536 to 1,357 s each on 16 vCPUs (AMD EPYC, Intel Xeon).", "r²SCAN response to a field in VASP (again, by damped steps, as the Born charges had missed their sum rule) (103 atoms): 4,699 s on 16 vCPUs (Intel Xeon)."]}